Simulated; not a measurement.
{"material": "amorphous Al₆₀Hf₂₈Si₁₂ oxynitride with 30% N", "nominal_atomic_percent": {"Al": 24.21, "Hf": 11.3, "N": 17.89, "O": 41.75, "Si": 4.84}, "how_its_cells_were_made": "The learned potential PET-MAD-S 1.6 cooled 6 melts of about 100 atoms (starting temperature 3800 to 4500 K) at 84 to 99 K/ps, with its pressure corrected to DFT's, to 45% of their starting temperature, and then to 300 K in a few ps. VASP, in r²SCAN+rVV10 without spin, then relaxed each glass's atoms and volume at 0 K. Springs kept the hot anions from pairing. So fast a quench leaves more disorder than a real glass has, and the composition may really crystallise or unmix.", "cell": "Number 3 of 6. One cell's values scatter about the glass's.", "atoms_in_the_cell": {"Al": 24, "Hf": 11, "N": 18, "O": 41, "Si": 5}, "structure": {"method": "A learned potential's quench, last relaxed in r²SCAN+rVV10 by our DFT code.", "cubic_cell_side_angstrom": 10.521, "positions_angstrom": {"Al": [[1.53, 7.49, 1.59], [7.54, 6.25, 6.98], [0.23, 9.28, 9.76], [2.39, 6.86, 4.57], [0.73, 9.28, 3.45], [3.74, 9.05, 2.87], [7.6, 4.57, 1.64], [3.15, 4.0, 4.36], [6.44, 8.76, 3.0], [2.99, 5.24, 10.49], [4.85, 6.01, 2.29], [3.38, 8.6, 10.51], [9.08, 7.55, 1.37], [9.26, 0.36, 5.0], [2.14, 0.18, 1.2], [0.02, 4.66, 0.69], [7.6, 6.57, 3.88], [1.69, 7.55, 7.44], [7.17, 8.86, 5.98], [2.69, 1.19, 4.2], [7.67, 9.69, 10.04], [9.2, 2.02, 2.15], [9.94, 7.68, 5.59], [8.94, 7.74, 8.56]], "Hf": [[10.41, 5.03, 3.36], [6.86, 1.39, 7.22], [5.17, 6.24, 5.57], [5.22, 3.2, 10.42], [8.05, 3.99, 8.92], [4.1, 3.09, 7.45], [3.91, 9.81, 6.18], [6.07, 1.84, 3.37], [0.38, 3.14, 5.97], [1.22, 2.38, 9.5], [0.73, 10.22, 7.0]], "N": [[1.63, 9.09, 0.36], [2.0, 3.11, 7.67], [7.88, 0.68, 8.87], [2.23, 8.09, 3.23], [9.14, 8.54, 10.3], [8.47, 7.79, 6.7], [9.44, 3.75, 4.68], [7.19, 5.27, 5.45], [5.77, 6.59, 7.46], [9.11, 5.63, 1.46], [9.68, 2.99, 9.61], [1.31, 4.58, 9.89], [3.87, 9.99, 1.24], [0.19, 8.38, 8.11], [0.23, 0.55, 9.01], [10.39, 9.42, 5.11], [6.94, 4.11, 0.04], [6.43, 7.82, 4.67]], "O": [[4.99, 7.84, 2.4], [3.06, 6.93, 0.53], [3.92, 10.22, 4.21], [1.16, 5.72, 1.73], [0.16, 4.8, 7.19], [6.06, 3.1, 8.26], [1.66, 5.16, 4.39], [3.97, 5.63, 3.79], [4.86, 1.19, 9.7], [5.75, 9.27, 7.08], [7.64, 2.92, 2.45], [3.88, 4.16, 9.24], [2.22, 1.75, 0.49], [8.45, 5.89, 8.51], [9.15, 0.95, 0.72], [10.15, 1.31, 6.26], [4.81, 1.23, 6.78], [7.08, 8.33, 9.02], [3.7, 7.66, 5.61], [9.31, 0.91, 3.43], [2.52, 9.15, 7.44], [10.39, 3.36, 1.96], [4.44, 8.43, 9.2], [6.53, 5.52, 2.72], [10.46, 8.23, 2.23], [7.79, 7.85, 2.47], [6.39, 10.48, 3.32], [2.29, 0.54, 5.88], [1.82, 2.74, 4.62], [4.09, 2.44, 3.84], [6.43, 9.98, 0.67], [4.08, 4.33, 5.94], [8.24, 3.11, 7.0], [6.84, 2.53, 5.14], [7.72, 0.02, 5.85], [1.12, 7.18, 5.82], [9.39, 6.57, 4.25], [4.28, 4.72, 1.15], [1.65, 0.29, 2.94], [5.32, 1.82, 1.47], [2.38, 6.08, 8.04]], "Si": [[9.26, 1.3, 9.65], [1.44, 4.76, 8.17], [7.93, 3.74, 5.45], [5.13, 0.41, 0.59], [5.67, 8.05, 8.28]]}}, "density": {"method": "The volume that VASP's r²SCAN+rVV10 gave after the learned potential's quench.", "known_error": "It was 4% from the measured density (root mean square) in 45 oxide glasses and dense films.", "g_per_cm3": 5.22}, "thermal_conductivity": {"method": "Calculated by the harmonic theory of Allen and Feldman, in r²SCAN+rVV10 without spin, by our plane-wave PAW DFT code. That relaxed the cell's atoms again at its volume, to 0.003 eV/Å, and found its force constants by perturbation theory, at 500 eV and Γ. They were interpolated to 4×4×4 wavevectors, with the long-ranged forces of the Born charges. A mode's diffusivity sums its couplings to the others by the heat flux, and we gave that sum's delta function a Gaussian's standard deviation of 1.5 meV, which is four spacings of the lower half of the modes. The modes have Bose–Einstein statistics, and the structure is frozen at every temperature. Anharmonicity, the long free paths of sound waves, any electrons' heat and a film's interfaces are left out.", "known_error": "It usually reads low, and it failed its check on films. For about 55 bulk oxide glasses at room temperature, it gave a median 0.8 of the measured value, and 0.65 to 1.1 for eight in ten. About a quarter of those were measured as diffusivities, which we multiplied by our own heat capacities. For 19 oxide and nitride films the median was 0.8 too, but that range was 0.5 to 1.6, and it predicted the changes between one laboratory's films no better than assuming none. In–Zn and In–Ga–Zn oxides read 0.45 to 0.75, and no oxide of Hf or Zr could be checked. Other temperatures are nearly unchecked, and the cold values can be much lower still, as Si₃N₄'s was at 100 K.", "at_300_k_w_per_m_k": 0.943, "along_x_y_and_z_at_300_k_w_per_m_k": [0.994, 0.924, 0.913], "by_temperature_w_per_m_k": {"100 K": 0.376, "150 K": 0.576, "200 K": 0.734, "250 K": 0.854, "300 K": 0.943, "400 K": 1.06, "500 K": 1.13, "600 K": 1.17}}, "dielectric_response": {"method": "Perturbation theory in r²SCAN+rVV10 by our DFT code, on a shifted 2×2×2 mesh, with the ions' part from the harmonic modes at Γ. One soft mode can dominate that part in a cell.", "known_error": "These weren't themselves checked against measurements. In 356 oxide cells both constants were a median 2% above those of a method in VASP, whose static constant erred by about 25% against measured oxides. That one was 1.6 to 1.8 times too high for five of nine films with much La or Zr, and only 0.4 to 0.6 of the four highest measured constants, those of Nb₂O₅, SrTa₂O₆, LaLuO₃ and a bismuth borate.", "electronic_dielectric_constant": 3.75, "static_dielectric_constant": 11.5, "mean_born_charges_e": {"Al": 2.79, "Hf": 4.5, "N": -2.51, "O": -2.13, "Si": 3.14}}, "run_times": ["r²SCAN+rVV10 relaxation, perturbation theory with a field and Allen–Feldman sums in our DFT code (99 atoms): 439 s on 16 vCPUs (AMD EPYC)."]}